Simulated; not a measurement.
{"formula": "NbCo3", "space_group": "P6_3mc", "property": "relaxed structure and ground state", "method": {"name": "revPBE", "program": "dft", "in_general": "The crystal is relaxed with density functional theory in a plane-wave PAW code, using revPBE, a GGA functional, with spin. DFT starts from a learned potential's guess (PET-MAD or PET-OMat) where that lies near the starting structure, and from the starting structure too where the guess goes far. A few collinear magnetic orders are tried wherever a moment survives, and the relaxation keeps the starting symmetry unless such an order lowers it. All this is at 0 K, for perfectly ordered crystals, without zero-point energy, spin–orbit coupling, a Hubbard U or long-range dispersion forces.", "caveats": ["The real crystal is a Laves phase of the MgNi₂ type, with Co on a quarter of the Nb sites. This is an ordered model of it."]}, "structure": {"cell": {"a": 4.738, "c": 15.573}, "sites": [["Nb", "2a", 0, 0, 0], ["Nb", "2a", 0, 0, 0.1893], ["Nb", "2b", "1/3", "2/3", 0.2695], ["Co", "2b", "1/3", "2/3", 0.4483], ["Co", "2b", "1/3", "2/3", 0.7239], ["Co", "2b", "1/3", "2/3", 0.9722], ["Co", "6c", 0.1646, 0.8354, 0.8504], ["Co", "6c", 0.5, 0.5, 0.5989]], "relaxed_in": "revPBE", "starting_structure": "a calculated one from the Materials Project", "before_relaxation": {"space_group": "P6_3mc", "cell": {"a": 4.72, "c": 15.472}, "sites": [["Nb", "2a", 0, 0, 0], ["Nb", "2a", 0, 0, 0.19], ["Nb", "2b", "1/3", "2/3", 0.2693], ["Co", "2b", "1/3", "2/3", 0.4484], ["Co", "2b", "1/3", "2/3", 0.7239], ["Co", "2b", "1/3", "2/3", 0.9725], ["Co", "6c", 0.1648, 0.8352, 0.8505], ["Co", "6c", 0.4997, 0.5003, 0.5988]]}}, "values": {"volume_Å3_per_atom": 12.62, "density_g_per_cm3": 8.88, "formation_energy_eV_per_atom": -0.094, "band_gap_eV": 0.0, "magnetic_order": "ferromagnetic", "net_spin_moment_μB_per_formula_unit": 2.69, "largest_atomic_spin_moment_μB": 1.51}, "notes_on_the_results": {"notes": ["Relaxed NbCo₃: space group P6_3mc, 24 atoms in the primitive cell, 12.62 Å³ per atom, 8.88 g/cm³", "Neighbours: Nb1 has 15 Co at 2.69 to 2.85 Å and 1 Nb at 2.95 Å. Nb2 has 12 Co (6 at 2.76, 3 at 2.79 and 3 at 2.85 Å) and 4 Nb (1 at 2.95 and 3 at 3.01 Å). Nb3 has 13 Co at 2.68 to 2.99 Å and 3 Nb at 3.01 Å. Co1 has 12 Co (3 at 2.71, 3 at 2.76 and 6 at 2.82 Å) and 4 Nb (1 at 2.79 and 3 at 2.85 Å). Co2 has 6 Co (3 at 2.38 and 3 at 2.41 Å) and 6 Nb (3 at 2.79 and 3 at 2.83 Å) [icosahedron]. Co3 has 9 Co (3 at 2.35, 3 at 2.40 and 3 at 2.76 Å) and 3 Nb at 2.77 Å [icosahedron]. Co4 has 8 Co (6 at 2.34 to 2.41 and 2 at 2.82 Å) and 4 Nb (2 at 2.68, 1 at 2.69 and 1 at 2.85 Å) [icosahedron]. Co5 has 7 Co (6 at 2.37 to 2.40 and 1 at 2.71 Å) and 5 Nb (2 at 2.76, 2 at 2.83 and 1 at 2.99 Å) [icosahedron].", "Formation energy: −0.094 eV per atom, from bcc Nb (space group Im-3m) and ferromagnetic hcp Co (space group P6_3/mmc).", "Magnetism: undecided, since the lowest states are too close to rank with confidence. One has opposed spins and no net moment, and the results here are for another, which is ferromagnetic, with a net moment of 2.69 μB per formula unit (μ₀M = 0.622 T). The moments within atomic spheres, whose radii are about 0.4 of each atom's shortest bond and so grow with it, are Nb1 −0.26, Nb2 −0.20, Nb3 −0.34, Co1 1.51, Co2 1.03, Co3 1.24, Co4 1.02, Co5 0.92 μB. The opposed moments on Nb are too small to count in the order's name, and over 0.5 μB they would make it ferrimagnetic.", "This is the lowest state found from 90 collinear starts. On the structure relaxed from parallel spins, rougher runs with fewer k-points give the states these energies in meV per Co, by the share of pairs that are opposed: parallel, 0; half of Co2–Co5 at 2.38 Å, none of Co3–Co5 at 2.40 Å and none of Co1–Co5 at 2.71 Å, +1.7; all of Co2–Co5 at 2.38 Å, none of Co3–Co5 at 2.40 Å and none of Co1–Co5 at 2.71 Å, +4.8. With each relaxed and with the full k-points, the best other state lies 1.4 meV per Co higher. The list leaves out further states, from +10.7 up.", "Band gap (revPBE): none, so it is a metal. The density of states at the Fermi level, averaged over about 0.1 eV, is 1.46 per eV per atom. Its spin polarisation is 42%, in favour of the minority spin."]}, "run_times": {"this_calculation": ["The learned potential PET-OMat, first guess at the structure, which DFT may not use (24 atoms): 7 s on 4 vCPUs (Intel Xeon).", "revPBE single point, 4 runs (24 atoms): from 48 s (192 k-points, spin-polarised, light settings) to 2.0 min (50 k-points, spin-polarised) on 4 vCPUs, summing to 5.5 min.", "revPBE single point, 5 runs (spin-polarised): from 33 s (24 atoms, 192 k-points, light settings) to 1.7 min (48 atoms, 242 k-points) on 16 vCPUs, summing to 6.2 min.", "revPBE relaxation, 3 runs (spin-polarised): from 57 s (24 atoms, 192 k-points, 7 steps) to 2.9 min (48 atoms, 128 k-points, 4 steps) on 16 vCPUs (AMD EPYC), summing to 4.9 min.", "revPBE single point, 7 runs (24 atoms, 192 k-points, spin-polarised, light settings): 2.7 to 11 min each on 4 vCPUs, summing to 36 min.", "revPBE single point, 62 runs (spin-polarised, light settings): from 77 s (24 atoms, 192 k-points) to 2.5 h (48 atoms, 128 k-points) on 16 vCPUs, summing to 8.5 h.", "revPBE single point, 18 runs (spin-polarised, light settings): from 1.9 min (24 atoms, 192 k-points) to 19 min (48 atoms, 96 k-points) on 32 vCPUs, summing to 2.8 h.", "revPBE single point, with its SCF unconverged, 3 runs (24 atoms, 192 k-points, spin-polarised, light settings): 19 to 21 min each on 4 vCPUs (Intel Xeon), summing to 61 min.", "revPBE single point, with its SCF unconverged, 10 runs (24 atoms, 192 k-points, spin-polarised, light settings): 5.1 to 18 min each on 16 vCPUs, summing to 1.7 h.", "revPBE single point with band energies (24 atoms, 484 k-points, bands at 90 k-points, spin-polarised): 1.8 min on 16 vCPUs (AMD EPYC).", "Together these used 264 vCPU-hours."]}}